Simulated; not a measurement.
{"formula": "SrOsTeO6", "space_group": "P312", "property": "a calculation that gave no result", "of": {"calculation": "magnetocrystalline anisotropy", "settings": {"functional": "r2SCAN", "self-consistent": false}}, "method": {"name": "magnetocrystalline anisotropy, for the crystal as relaxed in r²SCAN", "program": "dft"}, "notes": ["The remaining notes are on the crystal's structure and ground state.", "The ground state's two gaps alone don't show whether spin–orbit coupling has inverted the bands.", "With spin–orbit coupling a gap in r²SCAN is usually too narrow, unless the bands are inverted, so it needn't be nearer the real one than the gap without.", "The magnetic orders were compared without spin–orbit coupling, which is strong on Os, and can change which is lowest.", "r²SCAN can choose the wrong magnetic order, or give one to a crystal that really has none."], "caution": "The crystal's structure or ground state is in some doubt; see the notes after the results.", "structure": {"cell": {"a": 5.301, "c": 5.33}, "sites": [["Sr", "1a", 0, 0, 0], ["Os", "1d", "1/3", "2/3", 0.5], ["Te", "1f", "2/3", "1/3", 0.5], ["O", "6l", 0.0026, 0.3722, 0.7012]], "relaxed_in": "r²SCAN", "starting_structure": "a calculated one from the Alexandria database"}, "ground_state": {"method": "r²SCAN", "program": "dft", "energy_above_hull_meV_per_atom": 24, "magnetic_order": "antiferromagnetic"}, "notes_on_the_results": {"notes": ["The anisotropy is not settled, since the spins' response to spin–orbit coupling could not be solved in second variation. Self-consistent runs, which don't need that response, weren't made.", "The remaining notes are on the crystal's structure and ground state.", "Without a U, the gap in r²SCAN of a compound with moments on an open d shell can be several times too narrow.", "By the formula's charges, its Os has four 5d electrons, and in an octahedron spin–orbit coupling usually leaves such an ion with no moment (J = 0). So the real crystal may well have no moments on Os, and no order of them. In our tests K₂OsBr₆ and Ba₂YIrO₆ kept their moments even with the coupling, though both are really non-magnetic (Warzanowski et al., doi:10.1103/PhysRevB.108.125120, 2023; and Hammerath et al., arXiv:1707.06027, 2017)."]}, "run_times": {"this_calculation": ["r²SCAN single point with force-theorem magnetic anisotropy, stopped by an error (18 atoms, 75 k-points, spin-polarised): 18 s on 16 vCPUs (AMD EPYC).", "r²SCAN single point (18 atoms, 75 k-points, spin-polarised): 30 s on 4 vCPUs (Intel Xeon).", "pymatgen, Ewald sums of magnetic dipoles: 1 s on 4 vCPUs (AMD EPYC).", "Together these used 6.9 vCPU-minutes."]}}